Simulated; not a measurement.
{"formula": "Cu3NbTe2Se2", "space_group": "Cmm2", "property": "spin–orbit splittings at the band edges", "method": {"name": "r²SCAN with spin–orbit coupling", "program": "dft", "known_error": "In our tests on 11 semiconductors with no atom heavier than tellurium, r²SCAN's split-off energies were typically 5% under the measured ones (in Carrier and Wei, arXiv:cond-mat/0403409), while its gaps are usually too narrow, and its spin splittings have had only one test against measurement (Sakano et al., arXiv:1205.3005)."}, "notes": ["The bands, and so the gap, were made self-consistent with spin–orbit coupling, with no atom moved.", "Coordinates of k are in the reciprocal axes of the conventional cell.", "The remaining notes are on the crystal's structure and ground state.", "r²SCAN+rVV10 puts Cu's and Ag's filled d levels too high, so such a compound's gap is typically 0.6 to 1.1 eV too narrow, and can close."], "caution": "Some of these results are doubtful; see the notes after them.", "structure": {"cell": {"a": 8.076, "b": 8.251, "c": 5.742}, "sites": [["Cu", "2a", 0, 0, 0], ["Cu", "4c", 0.25, 0.25, 0.4865], ["Nb", "2a", 0, 0, 0.4936], ["Te", "4d", 0.2685, 0, 0.7588], ["Se", "4e", 0, 0.2421, 0.2472]], "relaxed_in": "r²SCAN+rVV10", "starting_structure": "a calculated one from the Materials Project"}, "values": {"r²SCAN_gap_without_the_coupling_eV": 1.12, "r²SCAN_gap_with_the_coupling_eV": 1.07, "valence_top_at": "near k = (0, 0.98, 0.5)", "conduction_bottom_at": "zone-boundary point k = (0, 0, 0.5)", "valence_spin_splitting_meV": 6, "valence_spin_splitting_coefficient_α_eV_Å": 0.22, "conduction_spin_splitting_meV": 0, "conduction_spin_splitting_coefficient_α_eV_Å": 0.09}, "ground_state": {"method": "r²SCAN+rVV10", "program": "dft", "energy_above_hull_meV_per_atom": 2, "magnetic_order": "none"}, "notes_on_the_results": {"notes": ["Without the coupling, the valence edge at the zone-boundary point k = (0, 1, 0.5) has three levels within 254 meV. With it, the second pair of levels there lies 177 meV lower than the first, and the third 325 meV lower. The closest fit to one threefold level has a split-off energy of 183 meV, with the reverse of the coupling's sign in p orbitals. That doesn't count as a value, since unrelated levels can fit an energy so far under their spread by chance.", "Without the coupling, the conduction edge isn't a threefold level that lies clear of the other bands, so it gets no split-off energy.", "Spins at the valence edge: the band's two branches lie 6.5 meV apart. The edge lies 0.016 Å⁻¹ from the zone-boundary point k = (0, 1, 0.5), where time reversal makes them meet, and 1.4 meV higher than the band there. Near that point they part by 2αk, with a linear coefficient α of 0.22 eV Å across [0 0 1] and next to nothing along it. The spins circle round the point at right angles to k, in Rashba's pattern. Their component along any one axis makes up at most 78% of their squared length, with each direction of k weighted by its splitting squared. But the spin–orbit field that splits the branches keeps less to one axis than the spins do, since they follow it more fully along some axes than along others. The field's share, which is the largest α² over the sum of α² along α's three principal axes, is 54%, and counts as the overall share. Rashba's pattern makes up 91% of the spins' squared length, with the same weights.", "Spins at the conduction edge: the band's two branches lie within 1 meV of each other. Near the zone-boundary point k = (0, 0, 0.5) they part by 2αk, with a linear coefficient α of 0.09 eV Å along [1 0 0] and next to nothing across it. The spins keep mostly to one axis, along [0 1 0]. Their component along it makes up 93% of their squared length, with each direction of k weighted by its splitting squared. Rashba's pattern makes up 25% of the spins' squared length, with the same weights."]}, "run_times": {"this_property": ["r²SCAN single point, 2 runs (8 atoms): 8 s (48 k-points) and 22 s (200 k-points) on 4 vCPUs (AMD EPYC).", "r²SCAN single point with band energies, 2 runs (8 atoms, 48 k-points): 11 s (bands at 17 k-points) and 27 s (bands at 77 k-points) on 4 vCPUs (AMD EPYC).", "r²SCAN+SOC single point with band energies (8 atoms, 48 k-points, with a search for the band edges over many further k-points): 38 s on 16 vCPUs (AMD EPYC).", "Together these used 15 vCPU-minutes."]}}